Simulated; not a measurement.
{"property": "migration barrier of a dopant or an impurity", "host": "BN", "host_structure": "hexagonal", "guest": "Br", "defect": "interstitial Br", "charge": -1, "unpaired_electrons": 0, "choice_of_charge": "A rough first look in r²SCAN tried the charges +1 and −1. This one was taken as the lowest of those over part of the gap. It needn't be the stable one at a given Fermi level.", "definition": "The highest point of the lowest path that was found on which the guest can travel without end in at least one direction, counted from the defect's lowest form (a form is a relaxed local minimum), at a fixed charge and spin. As for diffusion in equilibrium, the path needn't pass through that form, though a guest that starts there has to get out of it first. The guest may take a host atom's site while that atom stays beside it (within 3.3 Å for the lowest form, unless the path has a lower one, and about 4.7 Å on the way, or 0.3 Å more in the larger cell). It leaves out the energy to form the defect, and any trapping at others.", "method": "Plane-wave PAW DFT in our DFT code, on the host's measured lattice (Wyckoff, Crystal Structures, volume 1, 1963), with the supercell fixed and all atoms free, but for one far atom in each layer, whose two coordinates along the layer were fixed to keep the layers in register. Forms were relaxed from many starts and joined by climbing-image elastic bands, in r²SCAN at 420 eV, in 128 sites with one mean-value k-point. The search then went on from its low forms and hops in 432 sites with the Γ point. In all it took 64 relaxations and 41 bands in r²SCAN. r²SCAN's barrier is from single points on the deciding structures, at 520 eV with one mean-value k-point. HSE06's adds to each of those the change from r²SCAN to HSE06 in the 128-site cell, where both relaxed the forms and the bands. HSE06 had no search of its own. The barrier has no spin polarisation. Single points at 420 eV, with the searches' k-points, then tested the lowest form and the highest saddle against r²SCAN's triplet and, if that lay under 2.5 eV above, against a start with opposite spins. Warnings about magnetism can come from those. A charged cell has a uniform background, and no correction, which would nearly cancel in a barrier. There is no zero-point, thermal, spin–orbit or added dispersion term.", "known_errors": "Against measured barriers of interstitials, r²SCAN missed 13 in covalent semiconductors, mostly silicon, by 0.11 eV on average (at worst 0.75 too low); 5 of H, Li and He in TiO₂, SnO₂ and In₂O₃ by 0.42 eV on average (at worst 1.15 too low); and 10 loosely measured ones, most in nitrides, by 0.43 eV on average (at worst 1.15 too low). HSE06 did about as well. None was of a halogen or in HfO₂, ZrO₂ or Al₂O₃, and a measured barrier can include trapping or be along a harder direction. The search can miss a lower form or path. A second one, with other random starts and twice the effort, moved 3 of 97 barriers by over 0.1 eV. VASP, on the same structures, came within 0.02 eV of 18 r²SCAN barriers of closed-shell defects in hosts with a gap, on average, and 0.11 at worst.", "migration_barrier_eV": {"r2SCAN": 0.17, "HSE06": 0.2}, "r2SCAN_barrier_is_for_travel": "within the (0 0 1) plane", "directions": {"about": "These are r²SCAN's as relaxed, and those by extent count from form A. Directions and planes are in the conventional cell, and stand for their equivalents, which together may span more dimensions than one path does. All but the lowest had a lighter search, and so are upper bounds.", "r2SCAN_barriers_by_extent_of_travel_eV": {"within the (0 0 1) plane": 0.17}}, "path": {"about": "Structures and energies here are r²SCAN's as relaxed, before the final single points, and energies count from form A. A letter stands for all of a form's copies by symmetry, and a hop may be taken either way. Up to five of the lowest forms are listed, with those on the path. Other atoms than those named may lie well off their sites.", "forms": {"A": {"r2SCAN_energy_eV": 0.0, "is": "Br between the sites. Nearest to the guest are 1 B at 2.12 Å."}}, "hops": [{"hop": 1, "between": ["A", "A"], "largest_moves": "Br by 1.5 Å", "r2SCAN_energies_along_it_eV": [0.0, 0.05, 0.17, 0.05, 0.0], "is_the_highest": true}], "a_sequence_of_hops_that_repeats": [1], "at_the_highest_saddle": "Nearest to the guest are 2 B at 2.38 Å and 2 N at 2.73 Å."}, "r2SCAN_as_relaxed_by_sites_in_the_supercell_eV": {"128": 0.19, "432": 0.17, "128, for the larger cell's form and saddle": 0.19}, "structures": {"about": "The cells are the host's measured ones. The atoms are those within 4.5 Å of the guest, in Å from it, as r²SCAN relaxed them. The saddle needn't lie beside the lowest form.", "space_group": "P6_3/mmc (194)", "conventional_cell_ang": [[2.504, 0.0, 0.0], [-1.252, 2.169, 0.0], [0.0, 0.0, 6.661]], "supercell_ang": [[15.024, 0.0, 0.0], [-7.512, 13.011, 0.0], [0.0, 0.0, 19.983]], "lowest_form": ["Br 0.00 0.00 0.00", "B -0.01 0.01 2.12", "N -0.01 0.01 -2.65", "B -0.01 -1.43 -2.35", "B 1.24 0.73 -2.35", "B -1.25 0.73 -2.35", "N -0.01 -1.48 2.36", "N -1.30 0.75 2.35", "N 1.28 0.75 2.36", "B 1.23 -2.17 2.12", "B 2.50 0.02 2.12", "B -1.25 -2.17 2.12", "B 1.26 2.17 2.12", "B -2.51 0.02 2.11", "B -1.27 2.17 2.11", "N 1.25 -2.16 -2.21", "N -1.26 -2.16 -2.21", "N 2.50 0.01 -2.21", "N -2.51 0.01 -2.20", "N 1.25 2.18 -2.21", "N -1.26 2.18 -2.20", "N 2.49 -1.44 2.04", "N -2.51 -1.44 2.04", "N -0.01 2.89 2.03", "B 2.50 -1.44 -2.12", "B -2.51 -1.44 -2.12", "B -0.01 2.90 -2.11", "N 1.25 -3.61 1.92", "N -1.26 -3.61 1.92", "N 3.75 0.73 1.92", "N 2.50 2.90 1.91", "N -3.77 0.73 1.91", "N -2.51 2.90 1.91", "B 1.24 -3.59 -2.00", "B -1.26 -3.59 -1.99", "B 3.74 0.73 -1.99", "B 2.49 2.89 -1.99", "B -3.75 0.73 -1.99", "B -2.50 2.89 -1.99"], "highest_saddle": ["Br 0.00 0.00 0.00", "B 0.00 0.69 2.28", "B 0.00 -0.69 -2.28", "N 0.00 -0.77 2.62", "N 0.00 0.77 -2.62", "B 1.24 -1.46 2.29", "N 1.26 1.45 2.28", "B 1.24 1.46 -2.29", "N 1.26 -1.45 -2.28", "N -1.27 1.45 2.28", "B -1.24 -1.46 2.29", "N -1.27 -1.45 -2.28", "B -1.24 1.46 -2.29", "B 2.50 0.72 2.13", "B 2.50 -0.72 -2.13", "B -2.50 0.72 2.13", "B -2.50 -0.72 -2.13", "N 2.50 -0.73 2.16", "N 2.50 0.73 -2.16", "N -2.50 -0.73 2.16", "N -2.50 0.73 -2.16", "B 1.25 2.87 2.04", "B 1.25 -2.87 -2.04", "B -1.25 2.87 2.04", "B -1.25 -2.87 -2.04", "N 1.25 -2.90 2.07", "N 1.25 2.90 -2.07", "N -1.25 -2.90 2.07", "N -1.25 2.90 -2.07", "N 0.00 3.60 1.96", "N 0.00 -3.60 -1.96", "B 0.00 -3.62 1.99", "B 0.00 3.62 -1.99", "N 3.75 1.44 1.92", "N 3.75 -1.44 -1.92", "B 3.74 -1.45 1.94", "B 3.74 1.45 -1.94", "N -3.75 1.44 1.92", "N -3.75 -1.44 -1.92", "B -3.74 -1.45 1.94", "B -3.74 1.45 -1.94"]}, "warnings_in_any_run_including_those_set_aside": {"cutoff_below_recommended": "The cutoff of 420 eV is below the recommended 500 eV.", "neb_end_point": "The last end point has a residual force of 0.454 eV/Å, so the barrier from this end point is underestimated.", "barrier_in_doubt": "The path is highest at an end point, so it has no barrier, to the accuracy of force_tolerance.", "lost_moment": "An atom or the cell lost its initial magnetic moment."}, "run_times": ["a first look at one charge, with several r²SCAN relaxations side by side, in our DFT code (129 atoms): 134 s on 16 vCPUs (AMD EPYC).", "a stretch of the search, which is many r²SCAN relaxations and elastic bands, in our DFT code, 2 runs (129 to 433 atoms): 3,374 to 4,960 s each on 16 vCPUs (AMD EPYC).", "r²SCAN single point, in our DFT code, 2 runs (129 atoms): 15 to 18 s each on 16 vCPUs (AMD EPYC).", "r²SCAN single point, at the higher cutoff and on the finer mesh, in our DFT code, 2 runs (433 atoms): 78 to 93 s each on 16 vCPUs (AMD EPYC).", "relaxations in r²SCAN and then in HSE06, in our DFT code (129 atoms): 73 s on 16 vCPUs (AMD EPYC).", "elastic bands in r²SCAN and then in HSE06, with their ends' relaxations, in our DFT code (129 atoms): 250 s on 16 vCPUs (AMD EPYC).", "HSE06 single point, in our DFT code (129 atoms): 55 s on 16 vCPUs (AMD EPYC).", "r²SCAN single points that test a closed shell against spin-polarised states, in our DFT code, 3 runs (129 to 433 atoms): 47 to 199 s each on 16 vCPUs (AMD EPYC, Intel Xeon)."]}